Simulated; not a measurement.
{"subject": "Diffusion of one W adatom on Pt(111) under 3% of biaxial compression", "series": ["Adatoms on Pt(111) under 3% of biaxial compression, in which the adatom changes", "W adatoms on Pt(111), under strain, in which the biaxial strain changes"], "substrate": "The cell has Pt₆₄ and one adatom, in 10.77 × 10.77 Å at 60°, and is 22.3 Å high. It was cut from the fcc crystal (a = 3.926 Å in r²SCAN+rVV10), with close-packed rows along x, and its lowest 32 atoms are held. The clean slab was relaxed in each semilocal method, also from one random shake, which found nothing lower by over 0.02 eV. No other reconstruction was tried, whatever the real face does.", "method": {"r²SCAN+rVV10": "Plane-wave PAW in the DFT code, with a cutoff of 570 eV (the middle of a smooth one), 3 × 3 k-points centred on Γ, Gaussian smearing of 0.15 eV extrapolated to zero, and a dipole correction. Spin is collinear, with a free moment. Each site and saddle is converged to 0.03 eV/Å on DFT's own forces, and each saddle's DFT curvature along its path is negative or nearly zero, unless a doubt says otherwise. Forces had an SCF tolerance of 1e-6 eV an atom, which is looser than the default. Each energy had the default, and the program's search for lower electronic states.", "PBEsol": "Converged in the same way at its own lattice constant (-0.2%), with a cutoff of 420 eV. Its points began at r²SCAN+rVV10's, and it had no search of its own for other sites or paths.", "RPBE": "Converged in the same way at its own lattice constant (+1.7%), with a cutoff of 420 eV. Its points began at r²SCAN+rVV10's, and it had no search of its own for other sites or paths.", "search": "The learned potential PET-MAD-S v1.6.0 and then PET-OMAD-S v1.0.0, corrected to this case's 53 r²SCAN+rVV10 points, proposed the structures. From 6 unlike places it found 3 sites and traced 4 paths between sites, and 6 exchanges with one surface atom, of which DFT followed the lowest if it came within about 0.6 eV of the hops. Every energy here is DFT's, but which sites a saddle joins, and the stability of each point in other directions, rest on that corrected potential.", "left_out": "The energies have no zero-point or thermal part, and no spin–orbit coupling. The cell is neutral, and the surface has no defects but those named."}, "known_errors": ["No measurement on a strained, capped, alloyed or partly covered metal was compared. Against 87 measured barriers on flat faces, mostly of metals, r²SCAN+rVV10's median error is 26% (0.08 eV), more often too high than too low, which misses our mark of 20%. Between cases that share an adatom or a substrate and differ by over 0.1 eV, it has the right order in 169 of 186 pairs, with a mean error of 47% of the mean difference. The measurements have errors too, and those of different laboratories sometimes differ severalfold. On the 67 that all three have, the median errors are 25% in r²SCAN+rVV10, 26% in PBEsol and 19% in RPBE.", "Against 26 measured adsorption energies of metal atoms, nearly all on metals, r²SCAN+rVV10's median error is 26% (0.53 eV; always guessing the measured median gives 15%), and it binds too strongly in 21. That misses our mark of 10%.", "A harder search from other starts, begun on another potential, was made for 24 random cases of this sort. It changed none of 31 barriers by over 0.03 eV, and 2 more had a value in only one of the searches. Rearranged structures are only met by chance, and it met one over 0.1 eV below the usual search's lowest in 1 of those cases. In one its lowest site was 1.6 eV (20%) higher.", "In 15 random cases on flat metals, two more layers with a finer k-mesh and more vacuum changed barriers by a mean of 0.01 eV (2% of their mean size) and at most 0.03 eV, and adsorption energies by a mean of 0.04 eV (1% or less of their mean size) and at most 0.14 eV. In 1 case the larger cell gave no barrier. In one more the two cells' lowest sites were unlike structures, 2.8 eV apart.", "In 11 random cases on flat metals, a wider cell changed barriers by a mean of 0.01 eV (3% of their mean size) and at most 0.07 eV, and adsorption energies by a mean of 0.04 eV (1% of their mean size) and at most 0.11 eV. In one more the two cells' lowest sites were unlike structures, 1.1 eV apart."], "meanings": "An adsorption energy is from the clean slab and the free atom, and is negative where the atom binds. A barrier for hopping is the highest saddle on the lowest route that was found from the adatom's lowest site to a copy of it, less that site's energy. A structure counts as rearranged, and not as a site, if an atom of the slab has left its place, or if the adatom lies over 2 Å below where it would touch the slab from above (by covalent radii). In an exchange the adatom takes a surface atom's place, and that atom becomes the adatom. Its barrier also counts from the lowest site.", "doubts": ["Some of these results are doubtful; see the notes after them."], "energies_eV": {"barrier for hopping, in the easiest direction": {"r²SCAN+rVV10": 0.167, "PBEsol": 0.152, "RPBE": 0.158}, "barrier for exchange with a surface atom": {"r²SCAN+rVV10": 0.713, "PBEsol": 0.968, "RPBE": 0.663}, "adsorption energy": {"r²SCAN+rVV10": -5.76, "PBEsol": -6.493, "RPBE": -5.324}, "energy after an exchange, from the adatom's lowest site": {"r²SCAN+rVV10": -2.539}}, "agreement_between_methods": ["The barrier for hopping spans 0.015 eV among these 3 methods, or 9% of their mean size.", "The adsorption energy spans 1.169 eV among these 3 methods, or 20% of their mean size.", "Of the easiest hop and exchange, the easiest hop is lower in r²SCAN+rVV10, PBEsol and RPBE.", "They agree on the sign of each energy that more than one of them gives."], "rates_per_second": {"about": "At 25, 100, 250 and 400 °C, for crossing one copy of that saddle from the site that its barrier counts from, by transition-state theory with no tunnelling or recrossing. The prefactors haven't been checked against measurements, and an error of 0.1 eV in a barrier changes a rate 49-fold at 25 °C and 5.6-fold at 400 °C.", "hopping, in the easiest direction": {"prefactor": "6.2e12, 7.8e12, 1.1e13, 1.4e13 (assumed to be kT/h, so these rates may be tenfold off or more)", "note": "The barrier is under 3 kT from 400 °C in r²SCAN+rVV10, PBEsol and RPBE. The motion is then no longer by separate hops, and the rate is only a scale.", "r²SCAN+rVV10": "9.3e9, 4.3e10, 2.7e11, 7.9e11", "PBEsol": "1.7e10, 6.9e10, 3.7e11, 1.0e12", "RPBE": "1.3e10, 5.7e10, 3.3e11, 9.2e11", "fastest_over_slowest": "1.8, 1.6, 1.4, 1.3"}, "exchange with a surface atom": {"prefactor": "6.2e12, 7.8e12, 1.1e13, 1.4e13 (assumed to be kT/h, so these rates may be tenfold off or more)", "r²SCAN+rVV10": "5.5e0, 1.8e3, 1.5e6, 6.4e7", "PBEsol": "2.7e-4, 6.6e-1, 5.2e3, 7.9e5", "RPBE": "3.9e1, 8.6e3, 4.5e6, 1.5e8", "fastest_over_slowest": "1.4e5, 1.3e4, 8.7e2, 1.9e2"}}, "routes_in_r²SCAN+rVV10": {"barrier for hopping, in the easiest direction": "Routes of this height span the whole plane. On the corrected potential one of them has 4 moves, of 0.7, 0.9, 0.9 and 0.7 Å, and advances by (2.7, 0.0) Å.", "barrier for exchange with a surface atom": "On the corrected potential the Pt atom that is pushed out ends 2.6 Å from where the adatom was."}, "sites_and_saddles_in_r²SCAN+rVV10": {"lowest site": {"place": "an fcc hollow (above no atom of the second layer)", "nearest_neighbours_A": "3 Pt at 2.32", "height_over_the_clean_slab's_outermost_atom_A": 1.77, "most_displaced_atom_of_the_slab": "Pt, by 0.26 Å", "adatom's_Bader_charge_e": 1.07, "adatom's_Hirshfeld_moment_muB": 0.0, "change_in_the_work_function_eV": -1.2, "atoms_around_the_adatom_A": "W 0.00 0.00 0.00; Pt -1.49 -0.86 -1.56; Pt 1.48 -0.86 -1.56; Pt 0.00 1.71 -1.56; Pt 2.71 1.56 -1.76; Pt 0.00 -3.13 -1.76; Pt -2.71 1.56 -1.76"}, "saddle of the hop": {"energy_over_the_lowest_site_eV": 0.167, "place": "0.3 Å from an hcp hollow (above an atom of the second layer)", "nearest_neighbours_A": "2 Pt at 2.32, 1 Pt at 2.38", "height_over_the_clean_slab's_outermost_atom_A": 1.7, "most_displaced_atom_of_the_slab": "Pt, by 0.33 Å", "adatom's_Bader_charge_e": 1.07, "adatom's_Hirshfeld_moment_muB": 0.52, "cell's_moment_muB": 0.22, "change_in_the_work_function_eV": -0.97, "adatom's_rough_share_of_the_motion_along_the_path": 0.43, "atoms_around_the_adatom_A": "W 0.00 0.00 0.00; Pt 1.51 0.51 -1.69; Pt -1.51 0.51 -1.69; Pt 0.00 -1.94 -1.38; Pt 0.00 2.77 -1.48; Pt 2.73 -1.90 -1.68; Pt -2.73 -1.90 -1.68; Pt 0.00 -0.30 -4.01"}, "saddle of the exchange": {"energy_over_the_lowest_site_eV": 0.713, "nearest_neighbours_A": "1 Pt at 2.27, 1 Pt at 2.35, 1 Pt at 2.45, 1 Pt at 2.72", "height_over_the_clean_slab's_outermost_atom_A": 1.66, "most_displaced_atom_of_the_slab": "Pt, by 1.64 Å, with its neighbours 1 W at 2.27 Å", "adatom's_Bader_charge_e": 1.17, "adatom's_Hirshfeld_moment_muB": 0.83, "cell's_moment_muB": 0.59, "change_in_the_work_function_eV": -0.53, "adatom's_rough_share_of_the_motion_along_the_path": 0.29, "atoms_around_the_adatom_A": "W 0.00 0.00 0.00; Pt -1.49 -1.69 -0.29; Pt 0.48 1.40 -1.82; Pt 1.73 -1.03 -1.39; Pt -2.12 1.16 -1.24; Pt 0.35 -3.32 -1.52; Pt 3.17 1.29 -1.69; Pt -0.94 0.53 -3.95; Pt -0.96 3.62 -1.68; Pt -3.65 -1.09 -1.63"}, "end of the exchange": {"energy_over_the_lowest_site_eV": -2.539, "nearest_neighbours_A": "1 Pt at 2.41, 2 Pt at 2.58, 2 Pt at 2.63, 2 Pt at 2.67, 1 Pt at 2.73, 2 Pt at 2.81", "height_over_the_clean_slab's_outermost_atom_A": -0.13, "most_displaced_atom_of_the_slab": "Pt, by 2.40 Å, with its neighbours 1 W at 2.41, 2 Pt at 2.62 Å", "place": "in the place of the atom that it pushed out", "adatom's_Bader_charge_e": 1.56, "adatom's_Hirshfeld_moment_muB": 0.0, "change_in_the_work_function_eV": -0.57, "atoms_around_the_adatom_A": "W 0.00 0.00 0.00; Pt 0.00 -1.21 2.08; Pt 1.33 2.20 0.22; Pt -1.33 2.20 0.22; Pt 1.33 -0.72 -2.16; Pt -1.33 -0.72 -2.16; Pt -2.66 -0.10 0.19; Pt 2.66 -0.10 0.19; Pt 0.00 1.62 -2.20; Pt 1.38 -2.44 0.22; Pt -1.38 -2.44 0.22; Pt 0.00 -3.07 -2.20; Pt 2.70 1.61 -2.20; Pt -2.70 1.61 -2.20"}, "other site 1": {"energy_over_the_lowest_site_eV": 0.029, "place": "a bridge", "nearest_neighbours_A": "2 Pt at 2.32, 1 Pt at 2.54, 1 Pt at 2.57", "height_over_the_clean_slab's_outermost_atom_A": 1.69, "most_displaced_atom_of_the_slab": "Pt, by 0.54 Å", "adatom's_Bader_charge_e": 1.1, "adatom's_Hirshfeld_moment_muB": 0.0, "change_in_the_work_function_eV": -1.07, "atoms_around_the_adatom_A": "W 0.00 0.00 0.00; Pt 1.52 -0.03 -1.76; Pt -1.52 -0.03 -1.76; Pt 0.00 2.23 -1.22; Pt 0.00 -2.28 -1.18; Pt 2.73 2.34 -1.69; Pt -2.74 2.34 -1.69; Pt 2.73 -2.39 -1.68; Pt -2.73 -2.39 -1.68; Pt 0.00 -0.85 -4.03"}, "other site 2": {"energy_over_the_lowest_site_eV": 0.132, "place": "an hcp hollow (above an atom of the second layer)", "nearest_neighbours_A": "3 Pt at 2.33", "height_over_the_clean_slab's_outermost_atom_A": 1.72, "most_displaced_atom_of_the_slab": "Pt, by 0.19 Å", "adatom's_Bader_charge_e": 1.06, "adatom's_Hirshfeld_moment_muB": 0.52, "cell's_moment_muB": 0.22, "change_in_the_work_function_eV": -1.02, "atoms_around_the_adatom_A": "W 0.00 0.00 0.00; Pt -1.47 0.85 -1.60; Pt 0.00 -1.70 -1.60; Pt 1.47 0.85 -1.60; Pt 0.00 3.14 -1.69; Pt -2.72 -1.57 -1.69; Pt 2.72 -1.57 -1.69; Pt 0.00 0.00 -4.02"}}, "clean_surface": {"work_function_eV": {"r²SCAN+rVV10": 5.86, "PBEsol": 5.83, "RPBE": 5.59}, "top_layer's_d_band_centre_from_the_Fermi_level_eV": {"r²SCAN+rVV10": {"Pt": -2.46}}}, "free_atom": {"moment_muB": {"r²SCAN+rVV10": 6.0, "PBEsol": 6.0, "RPBE": 6.0}, "note": "Each is that method's lowest state, while the real atom has 4 unpaired electrons (by ASE's table)."}, "notes_on_the_results": {"doubts": ["For the clean slab, the program warned in r²SCAN+rVV10 that it couldn't rule out a lower magnetic state.", "For the lowest site, saddle of the hop, other site 1 and other site 2, the program warned in r²SCAN+rVV10 that it couldn't confirm the electronic state as the lowest."]}, "run_times": ["r²SCAN+rVV10 relaxation of a bulk metal in the DFT code (1 atoms): 10 s on 8 vCPUs (AMD EPYC).", "r²SCAN+rVV10 relaxation of a clean slab (64 atoms): 1,157 s on 16 vCPUs (AMD EPYC).", "search for sites and paths on the learned potential PET-MAD-S v1.6.0 (65 atoms): 2,067 s on 8 vCPUs (AMD EPYC).", "r²SCAN+rVV10 single points that steer the search in the DFT code, 15 runs (65 atoms): 129 to 1,140 s each on 16 vCPUs (AMD EPYC, AMD EPYC 9755, Intel Xeon).", "search for sites and paths on the learned potential PET-OMAD-S v1.0.0, corrected to the DFT points so far (65 atoms): 304 s on 16 vCPUs (AMD EPYC).", "search for sites and paths on the learned potential PET-OMAD-S v1.0.0, corrected to the DFT points so far, 6 runs (65 atoms): 251 to 360 s each on 8 vCPUs (AMD EPYC).", "r²SCAN+rVV10 points that settle a minimum, and its search for lower states, in the DFT code, 4 runs (65 atoms): 1,353 to 2,965 s each on 16 vCPUs (AMD EPYC, Intel Xeon).", "r²SCAN+rVV10 points that settle a saddle, and its search for lower states, in the DFT code, 5 runs (65 atoms): 944 to 4,146 s each on 16 vCPUs (AMD EPYC, Intel Xeon).", "r²SCAN+rVV10 single point of a clean slab, with the search for lower states, in the DFT code (64 atoms): 2,560 s on 16 vCPUs (Intel Xeon).", "r²SCAN+rVV10 states of a free atom in the DFT code (1 atoms): 43 s on 8 vCPUs (AMD EPYC).", "PBEsol relaxation of a bulk metal in the DFT code (1 atoms): 7 s on 8 vCPUs (AMD EPYC).", "PBEsol relaxation of a clean slab, 2 runs (64 atoms): 22 to 291 s each on 16 vCPUs (AMD EPYC, Intel Xeon 6975P-C).", "PBEsol single point of a clean slab, with the search for lower states, in the DFT code (64 atoms): 291 s on 16 vCPUs (AMD EPYC 9755).", "PBEsol states of a free atom in the DFT code (1 atoms): 13 s on 8 vCPUs (AMD EPYC).", "PBEsol points that settle a minimum, and its search for lower states, in the DFT code, 3 runs (65 atoms): 243 to 849 s each on 16 vCPUs (AMD EPYC, Intel Xeon).", "PBEsol points that settle a saddle, and its search for lower states, in the DFT code, 3 runs (65 atoms): 376 to 570 s each on 16 vCPUs (AMD EPYC, Intel Xeon).", "RPBE relaxation of a bulk metal in the DFT code (1 atoms): 8 s on 8 vCPUs (AMD EPYC).", "RPBE relaxation of a clean slab, 2 runs (64 atoms): 16 to 419 s each on 16 vCPUs (AMD EPYC, Intel Xeon 6975P-C).", "RPBE single point of a clean slab, with the search for lower states, in the DFT code (64 atoms): 223 s on 16 vCPUs (AMD EPYC).", "RPBE states of a free atom in the DFT code (1 atoms): 13 s on 8 vCPUs (AMD EPYC).", "RPBE points that settle a minimum, and its search for lower states, in the DFT code, 3 runs (65 atoms): 306 to 1,182 s each on 16 vCPUs (AMD EPYC, Intel Xeon).", "RPBE points that settle a saddle, and its search for lower states, in the DFT code, 3 runs (65 atoms): 568 to 1,364 s each on 16 vCPUs (AMD EPYC, Intel Xeon)."]}